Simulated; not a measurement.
{"formula": "Sc8Ni2Zn", "space_group": "C2/m", "property": "orbital make-up of the electronic states", "method": {"name": "r²SCAN, with Löwdin's projections of the states", "program": "our DFT code", "known_error": "In our tests on 61 crystals, our DFT code and VASP agreed within 0.05 eV on a centre and 1 point on a share nine times in ten, but another choice of orbitals often changes a share by 10 to 60% of itself, and typically moves a centre by 0.1 eV, or by 0.3 for an early metal's d and 0.7 for a metal's p."}, "notes": ["Our DFT code projects the states on free atoms' orbitals, made orthogonal by Löwdin's method, and our own script averages over energy, so counts and shares are approximate.", "A shell's centre is the mean energy of the middle 80% of its filled states, over all its element's atoms, and its marks are the means around their 10% and 90% points. Its count includes its share of the bonds, so a formally empty shell has one too.", "In our tests against measurement (in arXiv:1505.05245 and arXiv:2007.11150), r²SCAN put the d states of Zn and Cd 1.6 to 3.2 eV too high.", "Energies are from the Fermi level, and states are counted down to −12 eV, or −17 for Sc 3d and Zn 3d. A shell may have gaps between its marks, so its centre is a mean and needn't be a level. Weight in a distant band can pull a mark far out, and the centre too.", "Densities of states are of both spins, and are converged to about 5%, except beside narrow peaks and in dips. Those at the Fermi level are averaged over about 0.1 eV, so beside a steep edge they take in its tail.", "The rest of the states lies in shells that aren't named, such as most elements' outer s, or in no orbital, as between the atoms. Most metals' empty p shells aren't projected on, so their neighbours' counts and shares take in part of that weight.", "The d shell of Sc is wide enough to take in part of the neighbours' states, so its weight in the filled states and at the Fermi level can be too high.", "The remaining notes are on the crystal's structure and ground state.", "r²SCAN can give a metal moments that are too large, or that the real one lacks, and can choose the wrong order."], "values": {"filled_shells": {"Sc 3d": {"electrons_per_atom": 1.9, "centre_eV": -1.26, "lower_mark_eV": -3.0, "upper_mark_eV": -0.2}, "Ni 3d": {"electrons_per_atom": 8.9, "centre_eV": -2.36, "lower_mark_eV": -2.8, "upper_mark_eV": -1.6}, "Zn 3d": {"electrons_per_atom": 9.9, "centre_eV": -6.93, "lower_mark_eV": -7.0, "upper_mark_eV": -6.8}}, "states_at_the_fermi_level_per_eV_per_atom": 0.84, "mean_states_per_eV_per_atom_in_ranges_from_the_fermi_level": {"−1.5 to 0 eV": 0.87, "−0.3 to 0 eV": 0.89, "0 to 0.3 eV": 0.88, "0 to 1.5 eV": 1.24}, "shares_at_the_fermi_level_percent": {"Sc 3d": 77, "Ni 3d": 5, "the rest": 18}, "states_at_the_fermi_level_per_eV_per_atom_of_its_element": {"Sc 3d": 0.88, "Ni 3d": 0.25, "Zn 3d": 0.012}}, "structure": {"cell": {"a": 16.4, "b": 3.313, "c": 8.579, "beta": 100.75}, "sites": [["Sc", "4i", 0.159, 0, 0.5078], ["Sc", "4i", 0.1769, 0, 0.8879], ["Sc", "4i", 0.3652, 0, 0.8217], ["Sc", "4i", 0.4729, 0, 0.3092], ["Ni", "4i", 0.258, 0, 0.2769], ["Zn", "2a", 0, 0, 0]], "relaxed_in": "r²SCAN", "starting_structure": "a calculated one from the Alexandria database"}, "ground_state": {"method": "r²SCAN", "program": "our DFT code", "energy_above_hull_meV_per_atom": 87, "magnetic_order": "antiferromagnetic"}, "notes_on_the_results": {"notes": ["Within 1.5 eV of the Fermi level the density of states, per eV and atom and averaged over about 0.1 eV, is highest (1.58) at +1.40 eV. Within 1.5 eV of the Fermi level it is lowest (0.59) at −1.15 eV."]}, "run_times": {"this_property": ["Our DFT code, r²SCAN single point with density of states (22 atoms, 363 k-points, 1,600-point k-mesh for the density of states, spin-polarised): 6.9 min on 16 vCPUs (AMD EPYC)."]}}